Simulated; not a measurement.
{"step": "CH3CH2C(O)CCHC* → CH3CHC(O)CCHC* + H*", "face": "Mo(110)", "about": "Part of a network of reactions for the thermal atomic layer deposition of Mo on itself. The slab was cut from the crystal at rev-vdW-DF2's lattice (a = 3.149 Å), and is 6.7 Å thick, with its lowest 50% of atoms held. In rev-vdW-DF2's tests of this slab with Cl, CO and an adatom, a finer k-mesh than the energies' moved an energy of adsorption by up to 0.03 eV (1.5%), a wider cell (where the site was the same) by 0.02 eV (0.8%), and more held layers by 0.02 eV (0.9%), where the percentages are of those energies' mean size. ", "method": "Plane-wave PAW DFT in our DFT code. rev-vdW-DF2 made the structures and vibrations, from starts that learned potentials proposed, and r²SCAN+rVV10, optB88-vdW and RPBE are single points on those structures. optB88-vdW is close kin to rev-vdW-DF2, so their agreement shows little, and RPBE has no dispersion, so it binds large fragments too weakly. A star marks what is adsorbed. Each fragment is alone in its cell on a clean face, where a film that grows is crowded and rough. Energies are electronic, with no zero-point energy unless they say so. The slab is Mo64, with its lowest 32 atoms held, in a cell of 1.12 nm² by 25 Å, with a dipole correction. Its k-mesh is 2×2 shifted for structures and 3×3 for energies, which are extrapolated from a Gaussian smearing of 0.2 eV. Each energy had a search for lower electronic states. rev-vdW-DF2's also tested for a magnet, and the other methods have spin only where it found one. Wavenumbers are with the slab held still, so by the reduced mass the stretch of a bond to one of its atoms is too low, by up to about half where that atom is much the lighter. Reactants and products are each at their lowest found, and apart, from runs that aren't among those timed here. Atoms count as bonded within 1.22 times the sum of their covalent radii plus 0.1 Å, and hollows of different stacking aren't told apart.", "search": "The learned potential PET-MAD began 18 scans and 40 guesses with the bonds half made, and refined the lowest, which it also tried at 24 other places. Another learned potential climbed from 32 copies of the lowest tops. DFT tried 4 of the lowest paths, and a lower one may exist. Moves between sites and conformers are taken to be faster than the step. One calculator jumped between all these structures, which is the likely cause of any warning on its trajectory's energy.", "known_errors": ["Against 15 barriers of small molecules on Ru, Rh, Ir and NiAl, derived from measurements (three are those of functionals that match molecular beams, one of them RPBE), the mean absolute error was 0.41 eV (46% of the mean size) in rev-vdW-DF2, 0.50 (55%) in r²SCAN+rVV10, 0.35 (39%) in optB88-vdW and 0.16 (18%) in RPBE. On average rev-vdW-DF2 put the 7 from the gas 0.56 eV (77%) too low, the 5 splittings on the surface 0.29 eV (31%) too low and the 3 recombinations 0.28 eV (22%) too high. In rev-vdW-DF2, 29 differences between them of over 0.2 eV (0.87 on average) were 58% off, and 86% had the right sign. So rev-vdW-DF2 missed our pass mark (0.2 eV and 25%, with differences under 50% off and 85% right in sign). RPBE met it. Trends between faces are barely tested. No measured case had a halogen, a precursor or a large ligand, or was on Mo or a silicide.", "A random 162 steps were searched again on PET-MAD alone, about three times as hard and from another seed. In rev-vdW-DF2 its top was over 0.1 eV lower (about 14% of a typical barrier) in 24, and that much higher in 11. Only 10 of the lower ones were converged saddles that lead to the products, and those were at most 0.5 eV lower.", "As a test of the program alone, VASP made r²SCAN+rVV10 single points on the same structures for 1099 steps of smaller fragments without spin. Its barriers differed from our DFT code's by a mean 0.004 eV (0.6% of their mean size), and by at most 0.03."], "outcome": "The top is a saddle that was converged on DFT's forces, with a negative curvature along its mode. DFT relaxations from its two sides gave the structures before and after it. Those could stop at 0.05 eV/Å, so either may be a shelf and no true minimum.", "top_above_the_reactants_eV": {"rev-vdW-DF2": 0.67, "r²SCAN+rVV10": 0.71, "optB88-vdW": 0.72, "RPBE": 0.81, "range": "0.14 eV, 19% of their mean size (0.05 eV without RPBE)"}, "reaction_energy_eV": {"rev-vdW-DF2": -0.2, "r²SCAN+rVV10": -0.23, "optB88-vdW": -0.17, "RPBE": -0.02, "range": "0.21 eV, 135% of their mean size (0.06 eV without RPBE)", "signs": "too near zero to tell"}, "rates": {"about": "By transition-state theory, at kT/h over the highest in free energy of the top and the two sides, with no tunnelling, diffusion or count of equivalent paths. Where two fragments meet, a constant is per site, and is to be multiplied by both coverages. The adsorbate's atoms vibrate harmonically on a rigid slab, with imaginary modes and those under 50 cm⁻¹ raised to that, which understates the entropy of what is loosely bound.", "°C": [200, 300, 400], "forward": {"rev-vdW-DF2_zero_point_change_to_the_top_eV": -0.14, "rev-vdW-DF2_prefactor_over_the_top_at_300_°C_per_s": "2.0e+12", "log10_rate_constant_per_s": {"rev-vdW-DF2": [6.6, 7.7, 8.4], "r²SCAN+rVV10": [6.2, 7.3, 8.1], "optB88-vdW": [6.1, 7.3, 8.0], "RPBE": [5.2, 6.5, 7.4], "range": [1.4, 1.2, 1.0], "range_without_RPBE": [0.5, 0.4, 0.4]}}, "backward": {"rev-vdW-DF2_zero_point_change_to_the_top_eV": -0.01, "rev-vdW-DF2_prefactor_over_the_top_at_300_°C_per_s": "8.9e+12", "log10_rate_constant_per_s": {"rev-vdW-DF2": [3.8, 5.5, 6.6], "r²SCAN+rVV10": [3.0, 4.8, 6.0], "optB88-vdW": [3.7, 5.3, 6.5], "RPBE": [4.3, 5.8, 6.9], "range": [1.3, 1.0, 0.9], "range_without_RPBE": [0.8, 0.7, 0.6]}}}, "in_rev-vdW-DF2": {"apart": {"CH3CH2C(O)CCHC*": "C to 3 Mo (×2); C to 2 Mo; C to 1 Mo; O to 2 Mo", "CH3CHC(O)CCHC*": "C to 3 Mo; C to 1 Mo (×3); C to 2 Mo; O to 2 Mo", "H*": "H to 3 Mo"}, "along_the_path": {"before": {"eV_against_the_top_on_the_structures_mesh": -0.62, "parting_C7–H8_Å": 1.1, "bonded": "C to 3 Mo (×2); C to 1 Mo (×2); O to 2 Mo"}, "top": {"eV_against_the_top_on_the_structures_mesh": 0.0, "parting_C7–H8_Å": 1.45, "bonded": "C to 3 Mo; C to 1 Mo (×3); C to 2 Mo; O to 2 Mo; H to 1 Mo"}, "after": {"eV_against_the_top_on_the_structures_mesh": -0.49, "parting_C7–H8_Å": 2.6, "bonded": "C to 3 Mo; C to 1 Mo (×2); C to 2 Mo; O to 2 Mo; H to 3 Mo"}}, "at_the_top": {"bonds_to_the_slab_Å": {"C1–Mo(s)": [2.08, 2.12, 2.16], "C2–Mo(s)": [2.29], "C4–Mo(s)": [2.18, 2.36], "C5–Mo(s)": [2.2], "O6–Mo(s)": [2.11, 2.3], "C7–Mo(s)": [2.53], "H8–Mo(s)": [1.92]}, "own_bonds_Å": {"C1–C2": 1.43, "C2–C4": 1.44, "C4–C5": 1.45, "C5–O6": 1.37, "C5–C7": 1.45, "C7–C10": 1.51}, "bader_charge_e": -2.13, "bader_charges_e": {"C1": -0.83, "C2": -0.12, "C4": -0.42, "C5": 0.4, "O6": -1.1, "C7": -0.06, "C10": 0.04}, "work_function_eV": {"clean": 4.84, "with_it": 4.29}, "d_band_centre_of_the_bonded_atoms_when_clean_eV": -0.21, "largest_move_of_a_slab_atom_Å": 0.2, "wavenumbers_cm-1": "814i 98 128 178 190 222 258 283 322 370 381 408 482 491 543 630 650 735 811 839 978 1015 1058 1064 1115 1142 1208 1228 1279 1353 1359 1417 1427 1443 2937 2966 3004 3021 3034", "structure_Å": "C1 0.00 0.00 1.36; C2 1.15 0.24 2.18; H3 1.10 0.92 3.05; C4 2.39 -0.31 1.72; C5 3.68 0.22 2.15; O6 4.82 -0.46 1.83; C7 3.92 1.56 2.64; H8 4.29 2.41 1.52; H9 3.00 2.10 2.91; C10 5.11 1.85 3.52; H11 6.01 1.33 3.16; H12 5.32 2.92 3.57; H13 4.90 1.49 4.54; Mo(s) -0.35 -1.59 0.07; Mo(s) -1.37 1.01 0.09; Mo(s) 1.38 0.98 0.02; Mo(s) 2.41 -1.68 0.03; Mo(s) 4.23 1.03 0.18; Mo(s) 5.15 -1.64 0.11"}}, "run_times": ["a search for a fragment's poses with the learned potential PET-MAD (77 atoms): 397 s on 16 vCPUs (AMD EPYC).", "a search for a step's saddles with the learned potential PET-MAD (77 atoms): 961 s on 16 vCPUs (AMD EPYC).", "rev-vdW-DF2 search for a saddle and its ends in our DFT code, with the learned potential PET-MAD choosing the steps, 2 runs (77 atoms): 626 to 995 s each on 16 vCPUs (AMD EPYC).", "rev-vdW-DF2 relaxation of a slab in our DFT code (64 atoms): 29 s on 16 vCPUs (AMD EPYC).", "rev-vdW-DF2 single point on a slab in our DFT code, with a search for lower electronic states, 3 runs (64 to 77 atoms): 20 to 307 s each on 16 vCPUs (AMD EPYC).", "r²SCAN+rVV10 single point on a slab in our DFT code, with a search for lower electronic states, 2 runs (64 to 77 atoms): 166 to 189 s each on 16 vCPUs (AMD EPYC).", "optB88-vdW single point on a slab in our DFT code, with a search for lower electronic states, 2 runs (64 to 77 atoms): 41 to 82 s each on 16 vCPUs (AMD EPYC).", "RPBE single point on a slab in our DFT code, with a search for lower electronic states, 2 runs (64 to 77 atoms): 45 to 82 s each on 16 vCPUs (AMD EPYC).", "searches for saddles and their ends with a learned potential, and not DFT (77 atoms): 15 s on one shared H100.", "rev-vdW-DF2 force constants of an adsorbate by finite differences in our DFT code, 3 runs (77 atoms): 455 to 741 s each on 16 vCPUs (AMD EPYC)."]}